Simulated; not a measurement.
{"formula": "NaCu3F7", "space_group": "C2/c", "property": "electronic permittivity and Born charges", "method": {"name": "HSE06 perturbation theory, with the ions held, on the structure from r²SCAN, in its magnetic order", "program": "dft", "known_error": "In our tests of HSE06 on 15 magnetic insulators, beside four in which it gave no value or didn't finish, the electronic permittivity was typically 6% from the measured one, and no crystal's mean error was much over 10%, except in two compounds of Eu, whose values were 20 and 51% too high."}, "notes": ["The indices and the reflectance, at normal incidence, hold well below the gap and above the vibrations, and the polarisability is by Clausius and Mossotti's relation. A single permittivity is a mean over directions, and the single index and the reflectance follow from the mean electronic permittivity. The principal indices are listed lowest first, and the birefringence is their spread.", "Tensors have x along a and y in the plane of a and b, and a Born tensor is that of the atom at its site's listed position, with a row for each direction of the field. An element's sites are numbered in the structure's order.", "The structure's stability wasn't tested in HSE06.", "The remaining notes are on the crystal's structure and ground state.", "r²SCAN can choose the wrong magnetic order, or give one to a crystal that really has none."], "caution": "Some of these results are doubtful; see the notes after them.", "values": {"electronic_permittivity": 2.33, "refractive_index": 1.53, "principal_refractive_indices": [1.495, 1.513, 1.573], "birefringence": 0.078, "reflectance_below_the_gap": 0.044, "electronic_polarisability_Å3_per_formula_unit": 9.58, "electronic_permittivity_tensor": [[2.39, 0, -0.11], [0, 2.29, 0], [-0.11, 0, 2.32]], "born_charges_e": [{"site": "Na", "mean": 1.13, "tensor": [[1.17, 0.01, 0.06], [-0.02, 1.14, 0.07], [0.07, 0, 1.09]]}, {"site": "Cu1", "mean": 2.13, "tensor": [[2.19, -0.19, -0.25], [-0.11, 2.12, -0.05], [-0.23, -0.2, 2.08]]}, {"site": "Cu2", "mean": 2.15, "tensor": [[2.26, -0.05, -0.2], [-0.13, 1.89, -0.01], [-0.14, -0.12, 2.29]]}, {"site": "Cu3", "mean": 1.97, "tensor": [[2.11, 0.09, -0.3], [0.17, 1.99, 0.36], [-0.39, 0.33, 1.8]]}, {"site": "F1", "mean": -1.07, "tensor": [[-1.01, 0, 0.33], [0, -0.75, 0], [0.31, 0, -1.44]]}, {"site": "F2", "mean": -1.05, "tensor": [[-1.43, 0.41, 0], [0.42, -1.01, 0.01], [0.01, 0.03, -0.7]]}, {"site": "F3", "mean": -1.03, "tensor": [[-0.86, -0.12, -0.08], [-0.13, -1.42, -0.09], [-0.07, -0.1, -0.81]]}, {"site": "F4", "mean": -1.08, "tensor": [[-1.07, 0.19, 0.26], [0.17, -0.77, 0.13], [0.26, 0.14, -1.4]]}]}, "structure": {"cell": {"a": 12.066, "b": 7.292, "c": 6.894, "beta": 120.65}, "sites": [["Na", "4a", 0, 0, 0], ["Cu", "4b", 0, 0.5, 0], ["Cu", "4c", 0.25, 0.25, 0], ["Cu", "4d", 0.25, 0.25, 0.5], ["F", "4e", 0, 0.3936, 0.25], ["F", "8f", 0.0947, 0.2948, -0.0027], ["F", "8f", 0.1545, 0.0357, 0.3938], ["F", "8f", 0.1724, 0.2971, 0.6822]], "relaxed_in": "r²SCAN", "starting_structure": "a measured one from the Crystallography Open Database"}, "ground_state": {"method": "r²SCAN", "program": "dft", "energy_above_hull_meV_per_atom": 1, "magnetic_order": "antiferromagnetic"}, "notes_on_the_results": {"notes": ["Where the gap without exact exchange is narrow or closed, as it is here, HSE06's electronic permittivity can be far off.", "The remaining notes are on the crystal's structure and ground state.", "Without a U, the gap in r²SCAN of a compound with moments on an open d shell can be several times too narrow."]}, "run_times": {"this_property": ["HSE06 single point (22 atoms, 36 k-points, spin-polarised): 89 s on 16 vCPUs (Intel Xeon).", "HSE06 DFPT permittivity and Born charges with their ground state (22 atoms, 36 k-points, further k-points of its own for the field's response, spin-polarised): 12 min on 32 vCPUs (Intel Xeon).", "Together these used 6.8 vCPU-hours."]}}